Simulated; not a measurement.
{"title": "A matched pair for the selective deposition of HfO₂: Hf(MeCp)₂Me(OMe), with no inhibitor, on oxidised W and on SiO₂", "precursor": "Hf(MeCp)₂Me(OMe) [methoxo(methyl)bis(methylcyclopentadienyl)hafnium]", "series": ["Selective deposition: Hf(MeCp)₂Me(OMe) [methoxo(methyl)bis(methylcyclopentadienyl)hafnium], with no inhibitor, on two surfaces. The first is each member in turn, and the second is amorphous SiO₂ with 4.1 OH per nm²", "Selective deposition: each precursor, with no inhibitor, on two surfaces. The first is amorphous WO₃ with 4.1 OH per nm² (a model of tungsten's native oxide), and the second is amorphous SiO₂ with 4.1 OH per nm²"], "method": "Plane-wave PAW DFT, on periodic slabs. Learned potentials quenched any glass and proposed the poses and paths, and r²SCAN+rVV10 refined the lowest, so it gives the structures, bond lengths and charges. The other functionals' energies are single points on those structures, with hybrids only where the slab has a gap. A lower pose or path may exist, and only a few sorts of first reaction were searched.", "known_errors": "Such calculations failed our test of whether they predict a measured selectivity. A kinetic rule, which we fixed beforehand, turned their energies into a call of growth on one surface, on the other, or with no selectivity. It was right for 22 of 50 published cases (44%), where always saying “no selectivity” is right for 25. Of the 25 selective cases it got 6 and had 3 backwards, and it called 9 of the other 25 selective. Where all the functionals agreed it was right for 19 of 38. On 24 further cases it got 11, as does that same guess. This tests the slabs, the energies and that rule together, and says nothing of any one energy's accuracy. The simpler comparisons of rates that are given here weren't tested themselves, and neither they nor the methods' agreement should be read as a forecast of whether or where a film grows. Each surface is one small, ideal patch, which is taken to stay as it is. A rate is that of the most reactive site that was found, however scarce, so a face with few such sites can seem as reactive as one with many. Steps, grain boundaries, dirt, later reactions, the precursor's decomposition in the gas and the growth of nuclei are left out, so a ratio of first steps' rates isn't a film's selectivity. This method's transition states missed our check against measurements: r²SCAN+rVV10 put 18 of 19, mostly of small molecules on silicon and metals, lower against the gas than experiments do, and was off by 0.38 eV on average (76% of their mean size, or 3.7 decades in a rate at 250 °C), and rev-vdW-DF2 by 0.30 eV (59%). A second check judged r²SCAN+rVV10's mean errors by pass marks that we fixed beforehand. Its measurements are mostly of small molecules, and its desorptions mostly of weakly bound ones, near 200 K. The 55 free-energy barriers to desorption from metals were 22% off, mostly too high, which passes, but is no better than guessing one value for all (rev-vdW-DF2 was 30% off, mostly too low, and misses). Without Au and Ag r²SCAN+rVV10's error is 32%, which would miss. The 31 on bare oxides and graphite were 18% off, which passes (rev-vdW-DF2 was 29% off, and misses). The 20 prefactors of desorption were 1.5 decades off, mostly too high, which only just passes, but is no better than guessing one value for all. The 16 free-energy barriers to a first reaction on metals were 26% off, mostly too low, which misses (rev-vdW-DF2 was 26% off, mostly too low, and misses). The 14 free-energy barriers to a layer's decomposition on metals were 51% off, mostly too high, which misses, and is no better than guessing one value for all (rev-vdW-DF2 was 50% off, and misses). The worst was four times too high, in a perfect layer that left its fragments no free site, and 3 more layers gave no value. The 10 chances that a precursor reacts at a collision were 4.2 decades off, too high in 8, which misses, and is no better than guessing one value for all (rev-vdW-DF2 was 4.0 decades off, too high in 8, and misses). About half of those references are our estimates from the dose that saturates a face, whereas the calculation is for its best site. The 12 chances that H₂ or CH₄ reacts at a collision with a metal were 1.6 decades off, too high in 12, which passes (rev-vdW-DF2 was 1.0 decades off, too high in 10, and passes). The 43 full layers' densities were 27% off, which misses. On metals the outcome was right for 42 of 43 molecules that react on heating, and 18 of 27 that leave whole, which misses. Another 5 of its slowest cases hadn't ended. No rate was checked for a precursor of Mo, Ru or Hf, on a native oxide, or for any precursor on a layer. The SiO₂ slab isn't in its lowest form. The values here count from the slab as it was prepared, unless they say otherwise.", "definitions": "Energies are electronic ones, in eV, with no zero-point term. A binding energy, a top and a reaction energy count from the surface and the molecule apart, and are negative where they lie lower. A reaction's top is its highest saddle, or what stands in for one, and its products may lie higher still. Its barrier is that top above the whole molecule's bound state, as it's given. No barrier was searched between that state and the gas or a path's start, so the desorption barrier is taken as the binding's size. A reaction's values are those of the site where its path was followed, and its product may lie lower at another. A table of the fastest reaction's rates takes each method's own fastest at each temperature. A star marks what is bound to the surface, and ·H a molecule or ligand that has taken up a hydrogen.", "rates": {"about": "Rates are by transition-state theory, from each named method's energies on r²SCAN+rVV10's structures, with a value for each temperature. The spread is the range of the methods' logarithms. rev-vdW-DF2 and optB88-vdW are close kin, so their agreement shows little. Gases are ideal, with their translation, rigid rotation, symmetry number and spin. Calculated vibrations are r²SCAN+rVV10's harmonic ones, of the whole molecule and of the surface's light atoms that it engages. A small imaginary one counts as real, and any under 50 cm⁻¹ is raised to that. Estimated vibrations come from a rule of ours, which turns a gas's rigid motions into soft vibrations and is fitted to calculated ones, so their prefactors are only typical ones. On 919 calculated states, most of them outside that fit, it misses the free energy's thermal part by 12% on average (about 13-fold in a rate at 280 °C), and by far more with bulky ligands, so it's shifted to match a like calculated state where there is one. Every site is taken to cover 0.2 nm², to match the calculated one, to ignore its neighbours and to trap each molecule that strikes it while it's empty. Desorption follows from that by detailed balance. “At once” marks a constant over kT/h, about 10¹³ s⁻¹, where this theory fails and no spread is given. A reaction's rate is how fast an unreacted site is converted for good, if that were its only reaction. A product can fall back until its by-product leaves, or until a further step uses it up, which is assumed to take a second. Only the time that a site spends unreacted is counted, so a rate can exceed that step's. A reaction with no barrier, whose product lies below the bound molecule, is taken straight from the gas, with no wait as that molecule, so its rate is an upper limit. The rate includes the wait for a molecule, so it can't exceed the collisions, and methods that all reach that limit may still differ on the barrier. Tunnelling, other conformers and a weakly bound molecule's free gliding are left out, so the spread isn't the whole error. These are single steps on an ideal face, and not rates of growth.", "celsius": [150, 250, 350], "pressures_Pa": {"precursor": 10}}, "surfaces": {"oxidised W": {"is": "amorphous WO₃ with 4.1 OH per nm² (a model of tungsten's native oxide)", "note": "This is one patch of 1.5 nm² of one glass, whose sites differ from each other and from other patches'. All of its W is W(VI), where a real native oxide has lower oxides and the metal beneath it, which can take or give electrons.", "slab's_band_edges_from_the_vacuum_eV": {"r²SCAN+rVV10": {"highest_filled": -8.19, "lowest_empty": -5.36}, "HSE06-D3(BJ)": {"highest_filled": -8.97, "lowest_empty": -5.14}}}, "SiO₂": {"is": "amorphous SiO₂ with 4.1 OH per nm²", "note": "This is one patch of 1.5 nm² of one glass, whose sites differ from each other and from other patches'. It has strained small rings, and hollows about 5 Å deep.", "its_form_here": "These are the values of another form of the surface, 0.02 eV below the prepared one in r²SCAN+rVV10, to which it relaxed once a molecule was taken off.", "slab's_band_edges_from_the_vacuum_eV": {"r²SCAN+rVV10": {"highest_filled": -7.93, "lowest_empty": -1.73}, "HSE06-D3(BJ)": {"highest_filled": -8.87, "lowest_empty": -1.54}}}}, "precursor_on_the_clean_surfaces": {"oxidised W": {"cell": "1.46 nm², 105 atoms before the gas, 1×1 k-points and 540 eV", "doubts": ["Some of these results are doubtful; see the notes after them."], "whole_molecule": {"held_by": "1 bond between its O and the face's W and 1 bond between its Hf and the face's O", "shortest_distances_Å": {"its O to the face's W": 2.05, "its Hf to the face's O": 2.25}, "its_most_stretched_bond": "Hf–O, by 18%", "bader_charge_of_the_bound_molecule_e": 0.22, "binding_energy_eV": {"r²SCAN+rVV10": -1.41, "rev-vdW-DF2": -1.17, "optB88-vdW": -1.54, "HSE06-D3(BJ)": -1.48, "spread": "0.37 eV (26%)"}, "vibrations": "calculated", "desorption": {"log10_prefactor_per_second_at_250_C": 21.2, "log10_rate_constant_per_second": {"r²SCAN+rVV10": [6.1, 9.0, 10.9], "rev-vdW-DF2": [9.0, 11.4, 12.9], "optB88-vdW": [4.6, 7.8, 9.9], "HSE06-D3(BJ)": [5.3, 8.4, 10.4], "spread": [4.4, 3.6, 3.0]}}}, "fastest_reaction_by_r²SCAN+rVV10_at_250_C": {"equation": "O–H* + Hf(MeCp)₂Me(OMe) → O–Hf(MeCp)₂Me* + MeOH", "doubts": ["Some of these results are doubtful; see the notes after them."], "sort": "exchange of its OMe with the face's O–H", "desorption_barrier_of_the_by_product_eV": {"r²SCAN+rVV10": 0.63, "rev-vdW-DF2": 0.51, "optB88-vdW": 0.61, "HSE06-D3(BJ)": 0.47, "ωB97M-V": 0.64, "spread": "0.17 eV (27%)"}, "vibrations": "calculated", "notes_on_the_results": {"doubts": ["No barrier was found on the path to its product, so its rate is an upper limit."]}}, "log10_rate_of_the_fastest_reaction_per_site_per_second": {"r²SCAN+rVV10": [4.1, 4.1, 4.0], "rev-vdW-DF2": [4.1, 4.1, 4.0], "optB88-vdW": [4.1, 4.1, 4.0], "HSE06-D3(BJ)": [4.1, 4.1, 4.0], "spread": [0.0, 0.0, 0.0]}, "other_reactions": [{"equation": "O–H* + Hf(MeCp)₂Me(OMe) → O–Hf(MeCp)₂(OMe)* + CH₄", "doubts": ["Its top is the highest structure on the lowest way through all that DFT's search calculated, and may be no true saddle."]}, {"equation": "Hf(MeCp)₂Me(OMe) → Hf(MeCp)₂(OMe)* + Me*", "doubts": ["Some of these results are doubtful; see the notes after them."], "r²SCAN+rVV10": {"reaction_energy_eV": -1.95}, "notes_on_the_results": {"doubts": ["Another proposed path, which might be lower, came to nothing in DFT."]}}], "notes_on_the_results": {"doubts": ["D3's coefficients for W switch near these structures, by a step of about 0.13 eV for each such atom, so HSE06-D3(BJ)'s values are less sure."]}}, "SiO₂": {"cell": "1.45 nm², 101 atoms before the gas, 1×1 k-points and 540 eV", "whole_molecule": {"held_by": "1 hydrogen bond between its O and the face's H", "shortest_distances_Å": {"its O to the face's H": 1.56}, "its_most_stretched_bond": "Hf–O, by 4%", "bader_charge_of_the_bound_molecule_e": 0.09, "binding_energy_eV": {"r²SCAN+rVV10": -1.55, "rev-vdW-DF2": -1.45, "optB88-vdW": -1.84, "HSE06-D3(BJ)": -1.7, "ωB97M-V": -1.61, "spread": "0.39 eV (25%)"}, "vibrations": "calculated", "desorption": {"log10_prefactor_per_second_at_250_C": 20.0, "log10_rate_constant_per_second": {"r²SCAN+rVV10": [2.6, 6.0, 8.2], "rev-vdW-DF2": [3.8, 6.9, 9.0], "optB88-vdW": [-0.9, 3.1, 5.8], "HSE06-D3(BJ)": [0.8, 4.5, 6.9], "ωB97M-V": [1.9, 5.4, 7.7], "spread": [4.7, 3.8, 3.2]}}}, "fastest_reaction_by_r²SCAN+rVV10_at_250_C": {"equation": "O–H* + Hf(MeCp)₂Me(OMe) → O–Hf(MeCp)₂(OMe)* + CH₄", "doubts": ["Some of these results are doubtful; see the notes after them."], "sort": "exchange of its Me with the face's O–H", "lengths_at_its_top_Å": {"O–H, parting": 1.29, "Hf–C, parting": 2.41, "H–C, forming": 1.38, "Hf–O, forming": 3.57}, "barrier_eV": {"r²SCAN+rVV10": 0.81, "rev-vdW-DF2": 0.73, "optB88-vdW": 0.78, "HSE06-D3(BJ)": 0.91, "ωB97M-V": 1.0, "spread": "0.27 eV (33%)"}, "desorption_barrier_of_the_by_product_eV": "The products lie under 0.1 eV higher apart than where the path ended, which may be a strained state.", "vibrations": "calculated and estimated", "log10_prefactor_per_second_at_250_C": 12.4, "notes_on_the_results": {"doubts": ["Another proposed path, which might be lower, came to nothing in DFT."]}}, "log10_rate_of_the_fastest_reaction_per_site_per_second": {"r²SCAN+rVV10": [3.4, 3.3, 2.2], "rev-vdW-DF2": [3.9, 3.1, 2.1], "optB88-vdW": [3.7, 4.1, 4.0], "HSE06-D3(BJ)": [2.4, 3.6, 2.7], "ωB97M-V": [2.5, 2.9, 1.7], "spread": [1.5, 1.2, 2.3]}, "other_reactions": [{"equation": "O–H* + Hf(MeCp)₂Me(OMe) → O–Hf(MeCp)₂Me* + MeOH"}]}}, "comparison": {"about": "These are calculated steps on ideal slabs, and no forecast of whether or where a film grows, even where the methods agree. A rule that we built on such steps called 22 of 50 published cases of selective deposition rightly (44%), where always saying “no selectivity” gets 25. What follows comes from the same states as the rates above. The precursor's uptake is how often an empty site gains it for at least a second. Where the bound molecule stays that long, every collision is assumed to count, less any that a calculated saddle before that state turns back. Otherwise it's the collisions times the chance of its likeliest reaction that leaves its central atom there. It has a range where a product can fall back or carry that atom off, or where the whole molecule, if it ignored its neighbours, would fill most sites but leaves within a second, as the further step that uses that state up takes a second or no time. Where r²SCAN+rVV10 has a by-product leave within that second, its calculated exit is the further step, and gives no range.", "log10_of_the_precursor's_uptake_on_oxidised W_over_that_on_SiO₂": {"r²SCAN+rVV10": [0.1, 0.8, 1.8], "rev-vdW-DF2": [0.1, 0.9, 1.9], "optB88-vdW": [0.0, 0.0, 0.1], "HSE06-D3(BJ)": [0.0, 0.4, 1.3], "spread": [0.1, 0.9, 1.8]}, "at_250_C": "By r²SCAN+rVV10, on oxidised W the precursor is taken up by reacting (O–H* + Hf(MeCp)₂Me(OMe) → O–Hf(MeCp)₂Me* + MeOH), at about 10^4 s⁻¹. On oxidised W DFT didn't search for a barrier on the way to that path's start, so the rate may be too high. On SiO₂ the precursor is taken up by reacting (O–H* + Hf(MeCp)₂Me(OMe) → O–Hf(MeCp)₂(OMe)* + CH₄), at about 10^3 s⁻¹. Its calculated uptake is within tenfold on the two by all 4 methods. It's over 1 s⁻¹ on both by all 4 methods."}, "run_times": {"about": "Measured hours of all the calculations that this pair draws on, most of which other records share. A card is a GPU.", "programs": ["dft", "dft", "PET-MAD-S 1.6.0", "simple-dftd3 1.7"], "r²SCAN+rVV10": {"core_hours": 732.59}, "rev-vdW-DF2": {"core_hours": 13.88}, "optB88-vdW": {"core_hours": 10.5}, "HSE06-D3(BJ)": {"core_hours": 47.34, "card_hours": 0.06}, "ωB97M-V": {"core_hours": 82.87, "card_hours": 0.14}, "searches, and other runs": {"core_hours": 203.35, "card_hours": 0.19}}}